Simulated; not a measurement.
{"film": "PtSi", "face": "PtSi(011)", "precursor": "Pt(CH3)2(cod)", "co_reactants": ["SiCl4", "H2"], "abbreviations": {"cod": "1,5-cyclooctadiene, C8H12"}, "about": "A calculated cycle of thermal atomic layer deposition (ALD), in growth on one face of the film itself, so it says nothing of nucleation on another material. Its values are calculated, and use a measurement only where they say so. The precursor and the process may never have been tried, and volatility wasn't calculated. * marks an adsorbed species, (g) a gas and (s) a solid. Formulas show which atoms are joined, and no multiple bonds.", "caveat": "In rev-vdW-DF2's tests of this slab with Cl, CO and an adatom, a finer k-mesh than the energies' moved an energy of adsorption by up to 0.02 eV (1.4%), and more held layers by 0.11 eV (9.7%), where the percentages are of those energies' mean size.", "series": ["Thermal ALD on PtSi(011) with SiCl4 and then H2, in which the metal's precursor changes", "Thermal ALD on PtSi(011) from Pt(CH3)2(cod), in which the co-reactant changes", "Thermal ALD from Pt(CH3)2(cod) and SiCl4 and then H2, in which the film or its face changes"], "conditions": "Pt(CH3)2(cod) at 10 Pa for 2 s, then SiCl4 at 100 Pa for 10 s, then H2 at 100 Pa for 10 s, each followed by 5 s in vacuum.", "method": {"slab": "The slab was cut from the crystal at rev-vdW-DF2's lattice (a = 5.657, b = 3.626, c = 5.967 Å), and is 8.2 Å thick, with its lowest 50% of atoms held and Si outermost. In rev-vdW-DF2 it had the lowest surface energy of 37 endings of 9 low-index faces that aren't polar, each in its smallest cell, at chemical potentials midway between those of the film's equilibria with its two neighbouring solids.", "dft": "Plane-wave PAW DFT in our DFT code. Each adsorbed fragment and each step was calculated alone on a slab about 11 to 14 Å wide. Learned potentials proposed poses and paths, and rev-vdW-DF2 gave the structures and the adsorbates' harmonic vibrations. r²SCAN+rVV10, optB88-vdW and RPBE are single points on those. optB88-vdW is close kin to rev-vdW-DF2, so their agreement shows little. RPBE has no dispersion, and can leave a molecule unbound on those structures, which acts as a false barrier to its landing, so its kinetics means little for bulky precursors.", "network": "The steps were listed by rule: the loss of each ligand, the scissions of small fragments, chosen transfers of H and of ligands, and the ways to volatile products. A step outside that list may be faster. A metal complex or silane that any of our cycles doses is taken only in the pose in which it lands, even where a step makes it on the face. Some have a form that is lower by 0.2 to about 2 eV, so such a step can be far too slow. A larger ligand breaks down only by the one or two routes that a rough search with the learned potential PET-MAD found easiest, and takes H in one order. That choice matters: for one Ru precursor, adding other cycles' carbon fragments cut the growth 7 to 600 times, and the precursor's own deposition thousands of times.", "rates": "Harmonic transition-state theory, on the adsorbates' own modes less a saddle's lowest, with those under 50 cm⁻¹ raised to that, and ideal gases with their full entropy. There's no tunnelling, and equivalent paths count once. Diffusion and a molecule's landing in its adsorbed state are assumed to have no barrier. An atom joins or leaves a solid, with no barrier, as a bare adatom. On a flat face a lone one usually lies well above the solid, so the last ligand may leave more easily at a real step or island. A metal atom can also do so with one of the face's O, as at a kink, and in a further run with one halogen. Either can give etching, which may or may not be real. Where DFT's layers of a compound film's own elements, or of Al or Zn, gather into islands, atoms also pass straight between those and the solids, which can speed etching as well as growth, though a step's values are a lone adatom's. Other atoms first have to leave theirs.", "simulation": "Our own mean-field rate equations, with 15 sites a nm² and nothing fitted to measurements, ran from the clean face for up to 100 cycles. Residues can go on building up for thousands, so even a growth that isn't marked as still changing may later fall, or stop. By-products never return, one with a metal, Si or B but no C or H leaves no faster than its vapour pressure in that functional allows (where it isn't also a reactant, and the calculated solids and 100 Pa of O2 can make it up; RPBE's is often many powers of ten above the others', and can give false etching), and the face keeps its structure. In a cycle, residues stay on top and block the face, and a solid that their chemical potentials favour is only noted. The precursor was also run by itself, on the steps that all its cycles on this face share, and once more with its metal's carbides, nitrides, oxides and phosphides free to grow and one atomic layer of the film within reach. Any carbon of its own can also become graphite, with no barrier, in a third such run, and in no other. In those three its own O, and its N except on a nitride, are crowded as its other fragments are. No other solid has a surface of its own, so the model can miss the growth of an oxide that ends a real window. The cycles ended sooner only where they repeated exactly, or were very slow to integrate. Any others are marked as still changing if their deposit varied by over 5% plus 0.005 atoms a nm² in the last 30, unless they swing. A swing's mean can depend on the time steps. The metal and each calculated compound of the film's two elements can grow, with no barrier to nucleation or to mixing, though a bare metal atom reaches a compound only through its pure solid, and one atomic layer of the earlier film can react in each cycle, or in the whole of a reactant's run by itself. Many windows rest on that depth. Pt2Si3 is left out, as it's unstable to PtSi and Si at 300 °C in all four functionals. Si or B that nothing takes up stays adsorbed, so its dose limits itself by assumption. Bare foreign adatoms that are under 1e-20 a site name no solid, unless the face also holds islands of them, or bare carbon chains. A gas whose solids weren't calculated is assumed to have another halide's vapour pressure: PtCl2 takes PtI2's. In rev-vdW-DF2 at 300 °C, 37 pairs of one metal's like chlorides, bromides and iodides, of which at least one was under 100 Pa, differed by a mean 0.8 powers of ten (6% of the free energy of vaporisation), and Mo's and Rh's fluorides by up to 4.", "crowding": "A fragment's binding weakens as in DFT's layers of it, or of one with the same two or more atoms other than H, and steeply beyond the densest, which a small cell can make too sharp for a large ligand. Any other, and NH3, is raised by the layer's spreading pressure times its van der Waals footprint, and if it's volatile by at most its binding. Any attraction in DFT's layers is left out, unless single atoms gather into islands. A gas with a calculated vapour pressure counts as volatile above 1e-4 Pa, a sharp switch that can itself start or stop the growth. Only this cycle's own layers lend their curves, so another cycle on this face may crowd the same fragment differently. A molecule that may lie on top of the layer takes almost no room, so one that evaporates slowly can pile up past a layer. A metal complex's saddle is raised as its reactants are, and any other by the mean of its two sides. There are no hydrogen bonds between unlike species, so NH3 and H2O are hindered too much. In 5678 of our rev-vdW-DF2 calculations of a fragment or a saddle in a layer of another, made after this rule was chosen, the mean rise was 0.52 eV, and 0.80 eV by this rule, whose mean error was 0.50 eV (77% of the rises' mean size). 40% of those layers were of O, CO, Cl or F, and 75% on pure metals. A full layer can jam, since a step's products need their whole size in it, which can give a false lack of growth. Growth can be very sensitive to those sizes: making one residue 7% smaller cut one cycle's a hundredfold, and giving fragments that differ only in H their own sizes, in place of one, moved some onsets by over 200 K, in several functionals alike. The model also assumes that H crowds only H, that bare metal atoms crowd only each other, that a co-reactant's own O, N, halogen, Si, B, Al or Zn species crowd only each other (but for O beside a halide or oxide precursor), and that all the rest crowd each other. In DFT's layers those groups do crowd each other. The assumption stands in for a real layer's defects and for reactions on top of it, so the groups' amounts can add up to more than a real face holds. One further run has a single group. Where a layer was calculated in two cells, and its lone fragment binds more strongly in the wider one than in the narrower, that gain is left out, as is any smaller repulsion."}, "checks_against_measurements": ["This model missed our pass mark against published processes (70% of each outcome right, and temperatures within 50 K, better than guessing their median and 75% in order). So did an earlier version, whose cases guided its changes. It ran at its own doses, on flat faces, and is fitted to no case, but wasn't built blind to any. Growth counted, self-limited or not, at any temperature that the paper tried, unless one foreign solid stayed favoured. The figures are rev-vdW-DF2's. Its new cases are too few for a pass. Of 6 processes that grew the metal, it grew it in 3, but all of those are just old cases with one more dose. In 6 that grew an oxide or a nitride, it grew no metal, but nothing else either. For 7 precursors, its temperatures of decomposition were a mean 219 K from the published ones (42% of the absolute temperature; +162 K with its sign), or 120 K (23%; +40 K) if their carbon can become graphite, against 85 K for guessing their median. Many of the published ones are only upper bounds, and one is disputed. On the old cases, which are no test of the changes, it grew the metal in 19 of the 24 that did (RPBE in 4, and rev-vdW-DF2 in 2 if every adsorbate crowds every other), and wrongly in 3 of the 11 that didn't. It was off by 78 K (16%; +58 K) in 18 lowest reported temperatures of growth, against 47 K for guessing, and by 267 K (50%; +255 K) in 8 of decomposition, or 126 K (24%; +37 K) with graphite, against 86 K. Temperatures outside 50 to 650 °C count as those ends, and without graphite 9 of the 15 precursors didn't decompose below 650 °C. Most of the processes that grew the metal burn the ligands of Ru, Rh or Ir, and none confirms the model's growth from a chloride, or of a silicide or an aluminide.", "Against the tabulated enthalpies of 26 whole reactions of 12 precursors (halides, carbonyls and RuO₄), for each molecule of precursor, the mean absolute error was 1.57 eV (47% of the mean size) in rev-vdW-DF2, 1.59 (47%) in r²SCAN+rVV10, 1.94 (57%) in optB88-vdW and 1.76 (52%) in RPBE. Every one was too far uphill in every method, so the methods' spread doesn't show this error. VASP repeated three of them in all but RPBE, and was a further 0.05 to 0.36 eV uphill (2% to 13% of the error). In rev-vdW-DF2, 93 differences between them of over 0.3 eV (5.1 on average) were 15% off, and 95% had the right sign. So rev-vdW-DF2 missed our pass mark (0.5 eV and 15%). For 3 that burn two precursors' ligands, the mean absolute error was 5.53 eV (8.9% of the mean size) in rev-vdW-DF2, 4.46 (7.1%) in r²SCAN+rVV10, 5.67 (9.1%) in optB88-vdW and 4.88 (7.8%) in RPBE. So rev-vdW-DF2 missed our pass mark (the same).", "Against 15 barriers of small molecules on Ru, Rh, Ir and NiAl, derived from measurements (three are those of functionals that match molecular beams, one of them RPBE), the mean absolute error was 0.41 eV (46% of the mean size) in rev-vdW-DF2, 0.50 (55%) in r²SCAN+rVV10, 0.35 (39%) in optB88-vdW and 0.16 (18%) in RPBE. On average rev-vdW-DF2 put the 7 from the gas 0.56 eV (77%) too low, the 5 splittings on the surface 0.29 eV (31%) too low and the 3 recombinations 0.28 eV (22%) too high. In rev-vdW-DF2, 29 differences between them of over 0.2 eV (0.87 on average) were 58% off, and 86% had the right sign. So rev-vdW-DF2 missed our pass mark (0.2 eV and 25%, with differences under 50% off and 85% right in sign). RPBE met it. Trends between faces are barely tested. No measured case had a halogen, a precursor or a large ligand, or was on Mo or a silicide.", "Against 9 binding energies of H, O and small molecules on Ru, Rh and Ir, derived from measurements, the mean absolute error was 0.33 eV (29% of the mean size) in rev-vdW-DF2, 0.49 (43%) in r²SCAN+rVV10, 0.33 (29%) in optB88-vdW and 0.29 (25%) in RPBE. In rev-vdW-DF2, all of them were too strong. RPBE's error is mostly that of NH₃ and two alkanes, which it binds too weakly or not at all. In rev-vdW-DF2, 7 differences between them of over 0.2 eV (0.61 on average) were 25% off, and 100% had the right sign. So rev-vdW-DF2 missed our pass mark (0.2 eV and 25%, with differences under 50% off and 85% right in sign). Trends between faces are barely tested. No measured case had a halogen, a precursor or a large ligand, or was on Mo or a compound."], "this_network": {"fragments": 78, "steps": {"with a saddle": 103, "with no saddle on their lowest proposed path": 3, "with an estimated top": 1, "dropped, since a fragment of theirs falls apart by itself": 1}, "layers": 13}, "how_steps_are_given": "Each functional's list is the reaction energy and the barrier (electronic, in eV), and log10 of the rate constant per second at 200, 300 and 400 °C. All are for the bare face, and count from reactants that lie apart, so crowding changes them. A rate is the constant times each reactant's coverage, and a landing's is for one site at its dose's pressure. The bonds and the prefactor are rev-vdW-DF2's, and the prefactor goes with the electronic barrier at 300 °C. The lists of fastest steps rank only scissions, chosen transfers and desorption, and not additions or most other reverse steps, which may be faster.", "cycle": {"simulation": "rev-vdW-DF2's at 500 °C", "outcome": "self-limited growth, with solid C favoured", "its last cycle's balance for each Pt atom, to two figures, without traces but with side reactions, which an endless supply of gas can make huge": "Pt(CH3)2(cod)(g) + 1.1 SiCl4(g) → 0.029 Pt6Si5(s) + 0.82 PtSi(s) + 1.5 CH2CHCCH(g) + 0.14 SiCl2(g) + 0.37 C2H4(g) + 0.95 C2H2(g) + 0.22 H2(g) + 1.3 CH3(g) + 4.2 HCl(g)", "route": "One closed route along that cycle's net flows, for one unit of PtSi. Others run beside it, so its net reaction needn't be the balance. On balance this route takes up no H2.", "net": {"reaction": "Pt(CH3)2(cod)(g) + SiCl4(g) → PtSi(s) + 2 CH2CHCCH(g) + 2 CH3(g) + 4 HCl(g)", "electronic energy, and free energy at 200, 300 and 400 °C with each gas at 1 bar, in eV": {"rev-vdW-DF2": [10.46, 4.74, 3.72, 2.71], "r²SCAN+rVV10": [10.69, 4.98, 3.96, 2.94], "optB88-vdW": [10.45, 4.73, 3.72, 2.7], "RPBE": [9.19, 3.48, 2.46, 1.44]}, "agreement": "The functionals agree on the sign at 300 °C, where they differ by up to 1.50 eV, or 43% of its mean size.", "by_other_methods": {"about": "Enthalpy at 298 K, partly from measurement. The gases and the solid's free atoms are in each method, in Gaussians, with rev-vdW-DF2's vibrations. The atoms condense by their elements' measured enthalpies of sublimation (CRC Handbook, 2000), and a compound forms from its elements in rev-vdW-DF2. It has no spin–orbit coupling, whose lowering of a heavy atom would put deposition further downhill. No rate or simulation uses it. Against the tabulated enthalpies of 12 reductions of gaseous halides and oxides by H₂, the mean absolute error was 0.46 eV (20% of the mean size) in ωB97M-V, 0.55 (23%) in ωB97M(2) and 0.35 (15%) in CCSD(T). So ωB97M-V missed our pass mark (0.5 eV and 15%). On the 26 reactions by which the slabs' methods were checked, the mean absolute error was 0.72 eV (21% of the mean size) in ωB97M-V, 0.85 (25%) in ωB97M(2) and 0.32 (9.4%) in CCSD(T). On the 3 that burn ligands, the mean absolute error was 1.68 eV (2.7% of the mean size) in ωB97M-V, 1.68 (2.7%) in ωB97M(2) and 0.32 (2.1%) in CCSD(T) (on the 1 that gave a value). No scored case had Rh or Ir.", "enthalpy_at_25_°C_eV": {"CCSD(T)": 9.24, "ωB97M-V": 9.34, "ωB97M(2)": 9.73}}}, "doses": [{"dose": "Pt(CH3)2(cod)", "sum": "5 PtSi(s) + Pt(CH3)2(cod)(g) → Pt6Si5(s) + CH2CCHCHCHCHCC* + 3 H2(g) + 2 CH3(g)", "steps": [{"step": "Pt(CH3)2(cod)(g) → Pt(CH3)2(cod)*", "rev-vdW-DF2": [-2.03, 0.0, 3.6, 3.6, 3.6], "r²SCAN+rVV10": [-2.5, 0.0, 3.6, 3.6, 3.6], "optB88-vdW": [-2.13, 0.0, 3.6, 3.6, 3.6], "RPBE": [-0.22, 0.0, -0.1, -0.3, -0.5]}, {"step": "Pt(CH3)2(cod)* → Pt(CH3)(cod)* + CH3*, with no saddle by assumption", "note": "Many starts of Pt(CH3)2(cod)* fell apart as they relaxed on the learned potential PET-MAD, so the simulation lets it split and rejoin with no saddle, beside any path that has one. DFT didn't test that.", "reaction_energy_eV": {"rev-vdW-DF2": -1.43, "r²SCAN+rVV10": -1.63, "optB88-vdW": -1.37, "RPBE": -1.61}}, {"step": "Pt(CH3)(cod)* → Pt(cod)* + CH3*", "rev-vdW-DF2": [-1.39, 0.36, 8.8, 9.4, 9.8], "r²SCAN+rVV10": [-1.54, 0.34, 8.9, 9.5, 9.9], "optB88-vdW": [-1.31, 0.41, 8.2, 9.0, 9.5], "RPBE": [-1.76, 0.41, 8.2, 8.9, 9.4], "bonds_at_the_saddle": "Pt–C 2.40 Å", "log10_prefactor": 12.5}, {"step": "Pt(cod)* → Pt(cyclo[CH2CH2CHCHCH2CHCHCH])* + H*", "rev-vdW-DF2": [-0.63, 1.13, 2.1, 3.9, 5.1], "r²SCAN+rVV10": [-0.8, 1.22, 1.1, 3.0, 4.4], "optB88-vdW": [-0.61, 1.12, 2.2, 3.9, 5.2], "RPBE": [-0.06, 1.61, -3.0, -0.3, 1.6], "bonds_at_the_saddle": "C–H 1.59 Å", "log10_prefactor": 13.8}, {"step": "Pt(cyclo[CH2CH2CHCHCH2CHCHCH])* → Pt* + cyclo[CH2CH2CHCHCH2CHCHCH]*", "note": "Its lowest proposed path only rose, with no saddle, so the barrier is a lower bound for that path.", "rev-vdW-DF2": [0.73, 1.35, 0.6, 2.9, 4.6], "r²SCAN+rVV10": [0.76, 1.38, 0.2, 2.6, 4.3], "optB88-vdW": [0.65, 1.27, 1.4, 3.6, 5.1], "RPBE": [0.81, 1.11, 3.1, 5.0, 6.3], "log10_prefactor": 14.7}, {"step": "cyclo[CH2CH2CHCHCH2CHCHCH]* → cyclo[CH2CHCHCHCH2CHCHCH]* + H*", "rev-vdW-DF2": [-0.27, 0.88, 6.3, 7.7, 8.7], "r²SCAN+rVV10": [-0.4, 0.92, 5.9, 7.4, 8.4], "optB88-vdW": [-0.31, 0.89, 6.2, 7.6, 8.6], "RPBE": [-0.41, 0.8, 7.2, 8.5, 9.4], "bonds_at_the_saddle": "C–H 1.44 Å", "log10_prefactor": 15.5}, {"step": "cyclo[CH2CHCHCHCH2CHCHCH]* → cyclo[CH2CHCHCHCHCHCHCH]* + H*", "rev-vdW-DF2": [0.1, 0.84, 5.3, 6.6, 7.5], "r²SCAN+rVV10": [0.05, 0.85, 5.2, 6.5, 7.4], "optB88-vdW": [0.13, 0.85, 5.2, 6.5, 7.4], "RPBE": [0.16, 0.74, 6.3, 7.4, 8.2], "bonds_at_the_saddle": "C–H 1.49 Å", "log10_prefactor": 14.0}, {"step": "cyclo[CH2CHCHCHCHCHCHCH]* → cyclo[CCH2CHCHCHCHCHCH]* + H*", "rev-vdW-DF2": [-0.25, 1.1, 3.6, 5.4, 6.7], "r²SCAN+rVV10": [-0.38, 1.17, 2.9, 4.8, 6.2], "optB88-vdW": [-0.32, 1.11, 3.5, 5.3, 6.6], "RPBE": [-0.68, 0.7, 7.9, 8.9, 9.7], "bonds_at_the_saddle": "C–H 1.50 Å", "log10_prefactor": 15.1}, {"step": "cyclo[CCH2CHCHCHCHCHCH]* → cyclo[CCH2CCHCHCHCHCH]* + H*", "rev-vdW-DF2": [0.36, 1.55, -1.9, 0.7, 2.6], "r²SCAN+rVV10": [0.29, 1.66, -3.1, -0.3, 1.7], "optB88-vdW": [0.35, 1.61, -2.6, 0.2, 2.1], "RPBE": [0.27, 1.51, -1.5, 1.0, 2.8], "bonds_at_the_saddle": "C–H 1.76 Å", "log10_prefactor": 14.3}, {"step": "cyclo[CCH2CCHCHCHCHCH]* → cyclo[CCCH2CCHCHCHCH]* + H*", "rev-vdW-DF2": [0.42, 1.26, 1.2, 3.3, 4.7], "r²SCAN+rVV10": [0.32, 1.27, 1.0, 3.1, 4.6], "optB88-vdW": [0.46, 1.28, 1.0, 3.1, 4.6], "RPBE": [0.84, 1.5, -1.4, 1.1, 2.9], "bonds_at_the_saddle": "C–H 1.70 Å", "log10_prefactor": 14.3}, {"step": "cyclo[CCCH2CCHCHCHCH]* → CH2CCHCHCHCHCC*", "rev-vdW-DF2": [-0.33, 0.55, 8.6, 9.6, 10.3], "r²SCAN+rVV10": [-0.47, 0.56, 8.5, 9.5, 10.3], "optB88-vdW": [-0.41, 0.45, 9.6, 10.5, 11.1], "RPBE": [-0.84, 0.04, 13.0, 13.1, 13.1], "bonds_at_the_saddle": "C–C 2.19 Å", "log10_prefactor": 14.4}, {"step": "CH3* → CH3(g)", "times": "2", "rev-vdW-DF2": [3.03, 3.03, -14.7, -9.3, -5.6], "r²SCAN+rVV10": [3.08, 3.08, -15.2, -9.8, -6.0], "optB88-vdW": [2.99, 2.99, -14.3, -9.0, -5.3], "RPBE": [2.65, 2.65, -10.7, -6.0, -2.8], "log10_prefactor": 17.3}, {"step": "2 H* → H2*", "times": "3", "rev-vdW-DF2": [1.23, 1.66, -3.5, -0.6, 1.4], "r²SCAN+rVV10": [1.59, 1.9, -6.1, -2.7, -0.3], "optB88-vdW": [1.2, 1.7, -4.0, -1.0, 1.1], "RPBE": [1.2, 1.7, -3.9, -0.9, 1.2], "bonds_at_the_saddle": "H–H 0.98 Å", "log10_prefactor": 14.0}, {"step": "H2* → H2(g)", "times": "3", "rev-vdW-DF2": [0.05, 0.05, 11.8, 11.7, 11.6], "r²SCAN+rVV10": [0.05, 0.05, 11.8, 11.8, 11.7], "optB88-vdW": [0.07, 0.07, 11.6, 11.5, 11.5], "RPBE": [-0.01, 0.0, 12.4, 12.3, 12.1], "log10_prefactor": 12.2}, {"step": "Pt* → Pt(s)", "reaction_energy_eV": {"rev-vdW-DF2": -0.51, "r²SCAN+rVV10": -0.51, "optB88-vdW": -0.49, "RPBE": -0.42}}, {"step": "6 PtSi(s) → Pt6Si5(s) + Si*", "reaction_energy_eV": {"rev-vdW-DF2": 0.8, "r²SCAN+rVV10": 0.7, "optB88-vdW": 0.73, "RPBE": 0.7}}, {"step": "Pt(s) + Si* → PtSi(s)", "reaction_energy_eV": {"rev-vdW-DF2": -1.54, "r²SCAN+rVV10": -1.6, "optB88-vdW": -1.52, "RPBE": -1.53}}]}, {"dose": "SiCl4", "sum": "Pt6Si5(s) + SiCl4(g) → 6 PtSi(s) + 4 Cl*", "steps": [{"step": "SiCl4(g) → SiCl4*", "rev-vdW-DF2": [-0.39, 0.0, 4.8, 4.8, 4.7], "r²SCAN+rVV10": [-0.44, 0.0, 4.8, 4.8, 4.7], "optB88-vdW": [-0.51, 0.0, 4.8, 4.8, 4.7], "RPBE": [0.24, 0.24, -1.1, -0.4, 0.1]}, {"step": "SiCl4* → SiCl3* + Cl*", "rev-vdW-DF2": [-1.49, 0.52, 6.9, 7.8, 8.5], "r²SCAN+rVV10": [-1.73, 0.56, 6.5, 7.5, 8.2], "optB88-vdW": [-1.45, 0.54, 6.6, 7.6, 8.3], "RPBE": [-1.35, 0.79, 4.0, 5.5, 6.5], "bonds_at_the_saddle": "Si–Cl 2.13 Å", "log10_prefactor": 12.4}, {"step": "SiCl3* → SiCl2* + Cl*", "rev-vdW-DF2": [-0.36, 0.37, 8.9, 9.5, 10.0], "r²SCAN+rVV10": [-0.33, 0.48, 7.6, 8.5, 9.1], "optB88-vdW": [-0.31, 0.41, 8.4, 9.1, 9.6], "RPBE": [-0.18, 0.7, 5.3, 6.6, 7.5], "bonds_at_the_saddle": "Si–Cl 2.69 Å", "log10_prefactor": 12.8}, {"step": "SiCl2* → SiCl* + Cl*", "rev-vdW-DF2": [-0.47, 0.37, 9.0, 9.7, 10.1], "r²SCAN+rVV10": [-0.6, 0.35, 9.1, 9.8, 10.2], "optB88-vdW": [-0.43, 0.42, 8.5, 9.2, 9.8], "RPBE": [-0.52, 0.47, 7.9, 8.7, 9.3], "bonds_at_the_saddle": "Si–Cl 3.04 Å", "log10_prefactor": 12.9}, {"step": "SiCl* → Cl* + Si*", "rev-vdW-DF2": [-0.25, 0.35, 8.9, 9.5, 10.0], "r²SCAN+rVV10": [-0.47, 0.43, 8.0, 8.8, 9.3], "optB88-vdW": [-0.22, 0.36, 8.8, 9.4, 9.9], "RPBE": [-0.34, 0.45, 7.8, 8.6, 9.2], "bonds_at_the_saddle": "Si–Cl 2.35 Å", "log10_prefactor": 12.6}, {"step": "Pt6Si5(s) + Si* → 6 PtSi(s)", "reaction_energy_eV": {"rev-vdW-DF2": -0.8, "r²SCAN+rVV10": -0.7, "optB88-vdW": -0.73, "RPBE": -0.7}}]}, {"dose": "H2", "sum": "CH2CCHCHCHCHCC* + 3 H2(g) + 4 Cl* → 2 CH2CHCCH(g) + 4 HCl(g)", "steps": [{"step": "CH2CCHCHCHCHCC* → CH2CCHCH* + CHCHCC*", "rev-vdW-DF2": [-0.12, 2.01, -8.5, -4.9, -2.4], "r²SCAN+rVV10": [-0.32, 2.06, -9.0, -5.3, -2.7], "optB88-vdW": [-0.15, 2.09, -9.4, -5.6, -2.9], "RPBE": [-0.18, 2.44, -13.1, -8.7, -5.6], "bonds_at_the_saddle": "C–C 2.08 Å", "log10_prefactor": 12.8}, {"step": "CH2CCHCH* → CH2CCHC* + H*", "rev-vdW-DF2": [1.14, 2.3, -10.0, -5.9, -3.1], "r²SCAN+rVV10": [1.11, 2.42, -11.3, -7.0, -4.0], "optB88-vdW": [1.2, 2.39, -11.0, -6.8, -3.8], "RPBE": [1.23, 2.48, -11.9, -7.5, -4.4], "bonds_at_the_saddle": "C–H 1.74 Å", "log10_prefactor": 14.3}, {"step": "CH2CCHC* → CH2C* + CHC*", "rev-vdW-DF2": [0.94, 1.81, -3.8, -0.5, 1.8], "r²SCAN+rVV10": [0.91, 1.85, -4.3, -0.9, 1.4], "optB88-vdW": [0.8, 1.68, -2.4, 0.6, 2.7], "RPBE": [0.66, 1.68, -2.4, 0.6, 2.7], "bonds_at_the_saddle": "C–C 2.40 Å", "log10_prefactor": 15.3}, {"step": "H2(g) → H2*", "times": "3", "rev-vdW-DF2": [-0.05, 0.0, 5.8, 5.7, 5.7], "r²SCAN+rVV10": [-0.05, 0.0, 5.8, 5.7, 5.7], "optB88-vdW": [-0.07, 0.0, 5.8, 5.7, 5.7], "RPBE": [0.01, 0.01, 5.8, 5.7, 5.7]}, {"step": "CH2C* → CHC* + H*", "rev-vdW-DF2": [-0.18, 0.81, 6.2, 7.4, 8.3], "r²SCAN+rVV10": [-0.32, 0.79, 6.5, 7.7, 8.5], "optB88-vdW": [-0.2, 0.86, 5.7, 7.1, 8.0], "RPBE": [-0.2, 0.88, 5.5, 6.9, 7.8], "bonds_at_the_saddle": "C–H 1.35 Å", "log10_prefactor": 14.6}, {"step": "CHC* → C2* + H*", "rev-vdW-DF2": [0.89, 1.98, -7.4, -4.0, -1.5], "r²SCAN+rVV10": [0.77, 1.98, -7.3, -3.9, -1.5], "optB88-vdW": [0.93, 2.06, -8.2, -4.6, -2.1], "RPBE": [1.04, 2.19, -9.6, -5.7, -3.1], "bonds_at_the_saddle": "C–H 1.63 Å", "log10_prefactor": 13.5}, {"step": "CHC* + C2* → CCHCC*", "rev-vdW-DF2": [-1.48, 0.61, 5.1, 6.2, 7.0], "r²SCAN+rVV10": [-1.42, 0.72, 3.9, 5.2, 6.1], "optB88-vdW": [-1.41, 4.5, 5.7, 6.5], "RPBE": [-1.15, 0.88, 2.3, 3.9, 5.0], "bonds_at_the_saddle": "C–C 2.15 Å", "log10_prefactor": 11.6}, {"step": "H2* → 2 H*", "times": "3", "rev-vdW-DF2": [-1.23, 0.43, 6.1, 6.7, 7.1], "r²SCAN+rVV10": [-1.59, 0.31, 7.4, 7.8, 8.0], "optB88-vdW": [-1.2, 0.5, 5.3, 6.1, 6.6], "RPBE": [-1.2, 0.5, 5.4, 6.1, 6.6], "bonds_at_the_saddle": "H–H 0.98 Å", "log10_prefactor": 10.5}, {"step": "CCHCC* + H* → CHCHCC*", "rev-vdW-DF2": [-0.73, 1.08, 2.3, 4.2, 5.5], "r²SCAN+rVV10": [-0.71, 1.19, 1.1, 3.2, 4.7], "optB88-vdW": [-0.75, 1.14, 1.6, 3.6, 5.0], "RPBE": [-0.99, 1.1, 2.0, 3.9, 5.3], "bonds_at_the_saddle": "C–H 1.48 Å", "log10_prefactor": 13.7}, {"step": "CHCHCC* + H* → CH2CHCC*", "times": "2", "rev-vdW-DF2": [0.29, 1.37, -1.0, 1.4, 3.1], "r²SCAN+rVV10": [0.39, 1.54, -2.8, -0.1, 1.9], "optB88-vdW": [0.32, 1.46, -1.9, 0.7, 2.5], "RPBE": [0.53, 1.49, -2.2, 0.4, 2.3], "bonds_at_the_saddle": "C–H 1.56 Å", "log10_prefactor": 13.5}, {"step": "CH2CHCC* + H* → CH2CHCCH*", "times": "2", "rev-vdW-DF2": [-0.69, 1.31, 0.3, 2.7, 4.3], "r²SCAN+rVV10": [-0.58, 1.53, -2.0, 0.8, 2.7], "optB88-vdW": [-0.68, 1.38, -0.4, 2.1, 3.8], "RPBE": [-0.86, 1.32, 0.2, 2.5, 4.2], "bonds_at_the_saddle": "C–H 1.61 Å", "log10_prefactor": 14.2}, {"step": "CH2CHCCH* → CH2CHCCH(g)", "times": "2", "rev-vdW-DF2": [2.86, 2.86, -11.1, -5.9, -2.3], "r²SCAN+rVV10": [3.32, 3.32, -16.0, -9.9, -5.7], "optB88-vdW": [2.84, 2.84, -10.8, -5.7, -2.1], "RPBE": [2.11, 2.11, -3.1, 0.7, 3.3], "log10_prefactor": 19.3}, {"step": "Cl* + H* → HCl*", "times": "4", "rev-vdW-DF2": [1.94, 2.08, -8.4, -4.6, -2.0], "r²SCAN+rVV10": [2.29, 2.4, -11.8, -7.4, -4.4], "optB88-vdW": [1.94, 2.12, -8.8, -5.0, -2.3], "RPBE": [1.93, 2.08, -8.4, -4.6, -2.0], "bonds_at_the_saddle": "Cl–H 1.43 Å", "log10_prefactor": 13.7}, {"step": "HCl* → HCl(g)", "times": "4", "rev-vdW-DF2": [0.24, 0.24, 11.8, 12.1, 12.3], "r²SCAN+rVV10": [0.26, 0.26, 11.6, 11.9, 12.1], "optB88-vdW": [0.28, 0.28, 11.3, 11.7, 12.0], "RPBE": [-0.05, 0.0, 13.0, 13.1, 13.1], "log10_prefactor": 14.2}]}]}, "competing_reactions": {"fastest_steps_of_each_reactant_and_ligand": {"Pt(CH3)2(cod)*": [{"step": "Pt(CH3)2(cod)* → Pt(CH3)(cod)* + CH3*, with no saddle by assumption", "values": "as above"}, {"step": "Pt(CH3)2(cod)* → Pt(CH3)(cod)* + CH3*", "note": "Its top is the highest of several saddles.", "rev-vdW-DF2": [-1.43, 0.39, 8.5, 9.2, 9.7], "r²SCAN+rVV10": [-1.63, 0.42, 8.1, 8.9, 9.5], "optB88-vdW": [-1.37, 0.44, 8.0, 8.8, 9.4], "RPBE": [-1.61, 0.42, 8.2, 8.9, 9.5], "bonds_at_the_saddle": "Pt–C 2.29 Å", "log10_prefactor": 12.7}, {"step": "Pt(CH3)2(cod)* → Pt(CH3)2* + cod*", "note": "Its top is the highest of several saddles.", "rev-vdW-DF2": [-0.9, 3.6, 5.5, 6.8], "r²SCAN+rVV10": [-1.0, 1.13, 2.4, 4.5, 6.0], "optB88-vdW": [-0.87, 1.02, 3.4, 5.4, 6.7], "RPBE": [-1.72, 7.3, 8.5, 9.4], "bonds_at_the_saddle": "Pt–C 2.30 Å", "log10_prefactor": 14.4}, {"step": "Pt(CH3)2(cod)* → Pt(CH3)2(cod)(g)", "rev-vdW-DF2": [2.03, 2.03, -2.5, 1.2, 3.7], "r²SCAN+rVV10": [2.5, 2.5, -7.5, -3.0, 0.2], "optB88-vdW": [2.13, 2.13, -3.6, 0.3, 2.9], "RPBE": [0.22, 0.22, 13.0, 13.1, 13.1], "log10_prefactor": 19.0}], "SiCl4*": [{"step": "SiCl4* → SiCl4(g)", "rev-vdW-DF2": [0.39, 0.39, 12.2, 12.7, 13.0], "r²SCAN+rVV10": [0.44, 0.44, 11.6, 12.2, 12.6], "optB88-vdW": [0.51, 0.51, 10.9, 11.6, 12.1], "RPBE": [-0.24, 0.0, 13.0, 13.1, 13.1], "log10_prefactor": 16.1}, {"step": "SiCl4* → SiCl3* + Cl*", "values": "as above"}], "H2*": [{"step": "H2* → H2(g)", "values": "as above"}, {"step": "H2* → 2 H*", "values": "as above"}], "CH3*": [{"step": "CH3* → CH2* + H*", "rev-vdW-DF2": [0.87, 1.88, -6.5, -3.2, -0.9], "r²SCAN+rVV10": [0.83, 2.0, -7.8, -4.3, -1.8], "optB88-vdW": [0.9, 1.95, -7.2, -3.8, -1.4], "RPBE": [1.0, 2.07, -8.6, -4.9, -2.3], "bonds_at_the_saddle": "C–H 1.79 Å", "log10_prefactor": 13.3}, {"step": "CH3* → CH3(g)", "values": "as above"}], "cod*": [{"step": "cod* → cyclo[CH2CH2CHCHCH2CHCHCH]* + H*", "rev-vdW-DF2": [-0.43, 1.09, 2.1, 3.9, 5.1], "r²SCAN+rVV10": [-0.61, 1.1, 2.0, 3.8, 5.1], "optB88-vdW": [-0.38, 1.22, 0.8, 2.8, 4.2], "RPBE": [0.26, 1.78, -5.1, -2.1, 0.0], "bonds_at_the_saddle": "C–H 1.44 Å", "log10_prefactor": 13.5}, {"step": "cod* → cod(g)", "rev-vdW-DF2": [1.95, 1.95, -1.8, 1.7, 4.1], "r²SCAN+rVV10": [2.31, 2.31, -5.6, -1.4, 1.4], "optB88-vdW": [1.98, 1.98, -2.1, 1.5, 3.9], "RPBE": [1.0, 1.0, 8.3, 10.0, 11.2], "log10_prefactor": 18.8}]}, "the_precursor_alone": {"about": "One dose and purge of the precursor on the clean face at 400 °C, in rev-vdW-DF2's simulation.", "gases_given_off_less_taken_up_per_nm2": {"H2(g)": 9.1, "CH3(g)": 4.0, "Pt(CH3)2(cod)(g)": -2.8, "C2H4(g)": 0.79, "CH4(g)": 0.012}, "left_on_each_nm2": {"CH2CCHCHCHCHCC*": 2.8}, "one_of_its_routes": "PtSi(s) + Pt(CH3)2(cod)(g) → Pt2Si(s) + CH2CCHCHCHCHCC* + 3 H2(g) + 2 CH3(g)", "steps": [{"step": "Pt(CH3)2(cod)(g) → Pt(CH3)2(cod)*", "values": "as above"}, {"step": "Pt(CH3)2(cod)* → Pt(CH3)(cod)* + CH3*, with no saddle by assumption", "values": "as above"}, {"step": "Pt(CH3)(cod)* → Pt(cod)* + CH3*", "values": "as above"}, {"step": "Pt(cod)* → Pt(cyclo[CH2CH2CHCHCH2CHCHCH])* + H*", "values": "as above"}, {"step": "Pt(cyclo[CH2CH2CHCHCH2CHCHCH])* → Pt* + cyclo[CH2CH2CHCHCH2CHCHCH]*", "values": "as above"}, {"step": "cyclo[CH2CH2CHCHCH2CHCHCH]* → cyclo[CH2CHCHCHCH2CHCHCH]* + H*", "values": "as above"}, {"step": "cyclo[CH2CHCHCHCH2CHCHCH]* → cyclo[CH2CHCHCHCHCHCHCH]* + H*", "values": "as above"}, {"step": "cyclo[CH2CHCHCHCHCHCHCH]* → cyclo[CCH2CHCHCHCHCHCH]* + H*", "values": "as above"}, {"step": "cyclo[CCH2CHCHCHCHCHCH]* → cyclo[CCH2CCHCHCHCHCH]* + H*", "values": "as above"}, {"step": "cyclo[CCH2CCHCHCHCHCH]* → cyclo[CCCH2CCHCHCHCH]* + H*", "values": "as above"}, {"step": "cyclo[CCCH2CCHCHCHCH]* → CH2CCHCHCHCHCC*", "values": "as above"}, {"step": "CH3* → CH3(g)", "times": "2", "values": "as above"}, {"step": "2 H* → H2*", "times": "3", "values": "as above"}, {"step": "H2* → H2(g)", "times": "3", "values": "as above"}, {"step": "Pt* → Pt(s)", "values": "as above"}, {"step": "2 PtSi(s) → Pt2Si(s) + Si*", "reaction_energy_eV": {"rev-vdW-DF2": 0.81, "r²SCAN+rVV10": 0.72, "optB88-vdW": 0.77, "RPBE": 0.7}}, {"step": "Pt(s) + Si* → PtSi(s)", "values": "as above"}]}, "by_thermodynamics": {"about": "Each reactant's most favourable overall reaction by itself or with the film, whatever its rate, among the calculated solids and this network's gases, by rev-vdW-DF2's free energy at 300 °C.", "Pt(CH3)2(cod)": {"reaction": "PtSi(s) + Pt(CH3)2(cod)(g) → Pt2Si(s) + 11/2 C(s) + 9/2 CH4(g)", "electronic energy, and free energy at 200, 300 and 400 °C with each gas at 1 bar, in eV": {"rev-vdW-DF2": [-5.23, -7.67, -8.12, -8.56], "r²SCAN+rVV10": [-5.54, -7.97, -8.42, -8.86], "optB88-vdW": [-5.32, -7.75, -8.21, -8.64], "RPBE": [-5.04, -7.47, -7.92, -8.36]}, "agreement": "The functionals agree on the sign at 300 °C, where they differ by up to 0.50 eV, or 6% of its mean size."}, "SiCl4": "none", "H2": "none"}, "decomposition_in_the_gas": {"method": "Single points in Gaussian bases in our DFT code, on PBE0-D3(BJ) structures, for the single steps that a search with the learned potential OrbMol-v2 found likeliest. Saddles have transition-state theory's rates, and bonds that break without one a ceiling, from rejoining at every collision. The rates are for 10 Pa of the vapour in 100 Pa of N2, and are forward ones alone, so less is lost where the products rejoin. Surfaces, chains and routes of several steps aren't counted, and can be far faster. Against 5 measured rates of silanes' and aluminium alkyls' eliminations at high pressure, the rates were off by a mean factor of 18.1 in ωB97M-V, 19.8 in PBE0-D3(BJ) and 86.0 in r²SCAN-D4. As free-energy barriers, in ωB97M-V, 8 differences between them of over 0.2 eV (0.68 on average) were 29% off, and 100% had the right sign. So ωB97M-V missed our pass mark (tenfold, with differences under 50% off and 85% right in sign). No transition metal's rate was checked, nor the slowing at low pressure. These rates aren't in the simulation.", "Pt(CH3)2(cod)": {"fastest_at_400_°C": "Pt(CH3)2(cod) → Pt(CH3)2 + cod", "doubts": ["The total lacks Pt(CH3)2(cod) → Pt(cod) + C2H6, which has no rate but may be faster.", "A cyclic diene can pass its hydrogens to the metal and on to another ligand, or lose them as H2, in several steps, which the total lacks."], "log10 of a ceiling on the calculated channels' forward rate per second at 200, 300 and 400 °C": {"ωB97M-V": [-5.3, -0.9, 2.2], "PBE0-D3(BJ)": [-5.6, -1.1, 2.0], "r²SCAN-D4": [-6.0, -1.4, 1.7], "ωB97M(2)": [-8.2, -3.2, 0.2], "CCSD(T)": [-5.4, -0.9, 2.2]}}, "SiCl4": {"fastest_at_400_°C": "SiCl4 → SiCl3 + Cl", "log10 of a ceiling on the calculated channels' forward rate per second at 200, 300 and 400 °C": {"ωB97M-V": [-33.7, -25.2, -19.3], "PBE0-D3(BJ)": [-31.8, -23.6, -18.0], "r²SCAN-D4": [-31.6, -23.5, -17.9], "ωB97M(2)": [-33.3, -24.9, -19.1], "CCSD(T)": [-32.7, -24.4, -18.6]}}, "H2": {"fastest_at_400_°C": "H2 → 2 H", "log10 of a ceiling on the calculated channels' forward rate per second at 200, 300 and 400 °C": {"ωB97M-V": [-39.8, -31.6, -25.8], "PBE0-D3(BJ)": [-38.0, -30.1, -24.5], "r²SCAN-D4": [-39.4, -31.3, -25.6], "ωB97M(2)": [-39.8, -31.6, -25.8], "CCSD(T)": [-40.2, -31.9, -26.1]}}}}, "simulated_growth": {"about": "Simulated every 25 °C. Growth is the metal's atoms a nm² in the last cycle, and counts from 0.15. It's unlimited, as in chemical vapour deposition, if it's over 30 or if a dose of the precursor by itself still deposits over a quarter as much after 200 to 1,900 s of it, on the shared steps, which lack any traps or routes that this cycle's add. That deposit may then still be changing, by tenfold or more. What one reactant deposits otherwise is named at about that share, and etching is a net loss of the metal. Such rates assume an endless supply of gas. Self-limited growth needn't be saturated, since the cycle may clear the residues that stop a reactant by itself. A window is where growth is self-limited, the metal's share of the deposit is within 9 at.% of the film's, the precursor doesn't go on depositing with its residues, and no foreign solid is named. One is named only if it's favoured at the end of every dose (in unlimited growth, of the precursor's), among the elements and the incomplete set of compounds, nearly all binary, that were calculated. The face also has to hold over one atom a nm² of each of its foreign elements, even if only in whole ligands, so a solid may be favoured within a window too. Of several, the one that gains most for each of its atoms is named, though another may be more stable. All four functionals put every checked deposition from a halide, a carbonyl or RuO4 too far uphill, by about half of its enthalpy's mean size, so a lack of growth, or etching, may be false even where they agree.", "doubt": "Any metal from the precursor by itself grows at this compound face's rates, though it would soon cover the face, so such growth may be false. The precursor's carbon has no sink in the model's main runs, so any that stays shuts the face, and limits the growth by assumption. A lack of deposition by the precursor alone, or a window's upper end, is therefore no sign that it's stable. In the other limit, if its carbon can also become graphite with no barrier, which may be too easy, the precursor alone first goes on depositing at 550 °C in rev-vdW-DF2. Only bare C atoms and chains become graphite, so any other fragments can jam the face, and delay that by over 100 K. ", "rev-vdW-DF2": {"outcomes": {"50 to 200 °C": "no growth of PtSi", "225 to 350 °C": "no growth of PtSi, with solid C favoured", "375 to 450 °C": "no growth of PtSi", "475 °C": "no growth of PtSi, with solid SiC favoured", "500 °C": "self-limited growth, with solid C favoured", "525 to 550 °C": "self-limited growth, off the film's composition, with solid C favoured", "575 to 650 °C": "self-limited growth, off the film's composition"}, "°C": [100, 150, 200, 250, 300, 350, 400], "Pt in a cycle": [0, 0, 0, 0, 0, 0, 0], "Si in a cycle": [0, 0, 0, 0, 0, 0.0086, 0], "Pt from the precursor alone, with no sink for its carbon": [0.0066, 0, 0, 0.012, 0, 0, 0], "Pt from the precursor alone, if its residues can form solids, and its carbon graphite, with no barrier": [0.0066, 0, 0, 0.012, 0, 0, 0], "still_changing_in_the_last_cycle": "100 and 250 °C", "C left in broken ligands by its first dose": [8.1, 10, 11, 11, 11, 17, 22], "at_400_°C_where_the_cycles_give_no_growth": {"left_on_each_nm2": {"Cl*": 3.8, "CH2CCHCHCHCHCC*": 2.7, "Si*": 2.0, "CH2CCHCH*": 0.24}, "most_limiting_step": "CH2CCHCHCHCHCC* → CH2CCHCH* + CHCHCC*, in the dose and purge of SiCl4. Its barrier on the bare face is 2.01 eV. Made ten times faster both ways, it raises the growth a few cycles later from 0.00089 to 0.0036, the most of 21 tried that pile up no residue. Over the last 20 of 200 more cycles the mean growth is 0.0026 with that haste, and 0.00088 without."}}, "r²SCAN+rVV10": {"outcomes": {"50 to 325 °C": "no growth of PtSi", "350 to 425 °C": "no growth of PtSi, with solid C favoured", "450 to 475 °C": "no growth of PtSi", "500 °C": "no growth of PtSi, with solid SiC favoured", "525 to 600 °C": "self-limited growth, off the film's composition, with solid C favoured", "625 to 650 °C": "self-limited growth, off the film's composition"}, "°C": [100, 150, 200, 250, 300, 350, 400], "Pt in a cycle": [0.0051, 0, 0.0087, 0, 0, 0, 0], "Si in a cycle": [0.005, 0, 0, 0, 0, 0, 0], "Pt from the precursor alone, with no sink for its carbon": [0, 0, 0.006, 0, 0, 0, 0], "Pt from the precursor alone, if its residues can form solids, and its carbon graphite, with no barrier": [0, 0, 0.006, 0, 0, 0, 0], "still_changing_in_the_last_cycle": "450, 525 and 625 °C", "C left in broken ligands by its first dose": [0.85, 9.7, 11, 11, 17, 23, 23], "at_400_°C_where_the_cycles_give_no_growth": {"left_on_each_nm2": {"Cl*": 5.1, "CH2CCHCHCHCHCC*": 2.9, "H*": 1.9}, "most_limiting_step": "cyclo[CH2CH2CHCHCH2CHCHCH]* + H* → cod*, in the dose and purge of H2. Its barrier on the bare face is 1.72 eV. Made ten times faster both ways, it raises the growth a few cycles later from 0.0007 to 0.004, the most of 17 tried that pile up no residue. Over the last 20 of 200 more cycles the mean growth is 0.0056 with that haste, and 0.0007 without."}}, "optB88-vdW": {"outcomes": {"50 to 200 °C": "no growth of PtSi", "225 to 250 °C": "no growth of PtSi, with solid C favoured", "275 °C": "no growth of PtSi", "300 to 325 °C": "no growth of PtSi, with solid C favoured", "350 to 450 °C": "no growth of PtSi", "475 °C": "no growth of PtSi, with solid SiC favoured", "500 °C": "no growth of PtSi, with solid C favoured", "525 to 575 °C": "self-limited growth, off the film's composition, with solid C favoured", "600 to 650 °C": "self-limited growth, off the film's composition"}, "°C": [100, 150, 200, 250, 300, 350, 400], "Pt in a cycle": [0, 0, 0, 0, 0, 0, 0], "Si in a cycle": [0, 0, 0, 0, 0, 0.0053, 0], "Pt from the precursor alone, with no sink for its carbon": [0.012, 0, 0, 0.014, 0, 0, 0], "Pt from the precursor alone, if its residues can form solids, and its carbon graphite, with no barrier": [0.012, 0, 0, 0.014, 0, 0, 0], "C left in broken ligands by its first dose": [8.6, 10, 11, 11, 12, 19, 23], "at_400_°C_where_the_cycles_give_no_growth": {"left_on_each_nm2": {"Cl*": 4.9, "CH2CCHCHCHCHCC*": 2.9, "H*": 0.12, "Si*": 0.1}}}, "RPBE": {"outcomes": {"50 to 225 °C": "no growth of PtSi", "250 to 300 °C": "no growth of PtSi, with solid C favoured", "325 °C": "no growth of PtSi", "350 to 425 °C": "no growth of PtSi, with solid C favoured", "450 to 550 °C": "no growth of PtSi", "575 °C": "self-limited growth, off the film's composition", "600 to 650 °C": "unlimited growth, off the film's composition, with solid C favoured"}, "°C": [100, 150, 200, 250, 300, 350, 400], "Pt in a cycle": [0, 0, 0, 0, 0.0055, 0, 0], "Si in a cycle": [0, 0, 0, 0, 0, 0, 0], "Pt from the precursor alone, with no sink for its carbon": [0, 0, 0.0071, 0, 0.008, 0, 0], "Pt from the precursor alone, if its residues can form solids, and its carbon graphite, with no barrier": [0, 0, 0.0071, 0, 0.008, 0, 0], "still_changing_in_the_last_cycle": "525 °C", "C left in broken ligands by its first dose": [0, 0, 0.035, 0.86, 4.3, 4.2, 4.2], "at_400_°C_where_the_cycles_give_no_growth": {"left_on_each_nm2": {"CH2CCHCHCHCHCC*": 2.5, "H*": 0.1}, "most_limiting_step": "Pt(CH3)2(cod)* → Pt(CH3)2* + cod*, in the dose and purge of Pt(CH3)2(cod). Its barrier on the bare face is 0.67 eV. Made ten times faster both ways, it raises the growth a few cycles later from 4.3e-05 to 0.00039, the most of 20 tried that pile up no residue. Over the last 20 of 200 more cycles the mean growth is 0.00039 with that haste, and 4.6e-05 without."}}, "rev-vdW-DF2, if every adsorbate crowds every other": {"50 to 350 °C": "no growth of PtSi", "375 to 600 °C": "no growth of PtSi, with solid C favoured", "625 °C": "self-limited growth, off the film's composition, with solid C favoured", "650 °C": "self-limited growth, off the film's composition"}, "rev-vdW-DF2, if a metal atom can join or leave the film with one halogen, as at a kink": {"50 to 200 °C": "no growth of PtSi", "225 to 350 °C": "no growth of PtSi, with solid C favoured", "375 to 450 °C": "no growth of PtSi", "475 °C": "no growth of PtSi, with solid SiC favoured", "500 °C": "self-limited growth, with solid C favoured", "525 to 550 °C": "self-limited growth, off the film's composition, with solid C favoured", "575 to 650 °C": "self-limited growth, off the film's composition"}}, "one_simulated_cycle": {"about": "Cycle 34 of rev-vdW-DF2's simulation at 500 °C, on each nm². Only the largest amounts are given.", "doses": [{"dose": "Pt(CH3)2(cod)", "gases_given_off_less_taken_up": {"H2(g)": 3.4, "CH3(g)": 1.3, "Pt(CH3)2(cod)(g)": -1.0, "C2H4(g)": 0.34, "C2H2(g)": 0.063, "HCl(g)": 0.013}, "left_after_its_purge": {"CH2CCHCHCHCHCC*": 1.6, "CH2CCHCH*": 1.2, "Cl*": 0.94, "CHCHCC*": 0.51}, "change_in_solids": {"PtSi(s)": -4.3, "Pt6Si5(s)": 0.83, "Pt2Si(s)": 0.15}}, {"dose": "SiCl4", "gases_given_off_less_taken_up": {"SiCl4(g)": -1.1, "SiCl2(g)": 0.14, "C2H2(g)": 0.13, "H2(g)": 0.12, "HCl(g)": 0.093}, "left_after_its_purge": {"Cl*": 5.0, "CH2CCHCHCHCHCC*": 1.7, "CH2CCHCH*": 0.95, "CHCHCC*": 0.65}, "change_in_solids": {"PtSi(s)": 5.2, "Pt6Si5(s)": -0.81, "Pt2Si(s)": -0.15}}, {"dose": "H2", "gases_given_off_less_taken_up": {"HCl(g)": 4.1, "H2(g)": -3.3, "CH2CHCCH(g)": 1.5, "C2H2(g)": 0.77, "C2H4(g)": 0.039}, "left_after_its_purge": {"CH2CCHCH*": 1.3, "Cl*": 0.95, "CHCHCC*": 0.6, "CH2CCHCHCHCHCC*": 0.54}, "change_in_solids": {"PtSi(s)": -0.05}}]}, "simulated_window_up_to_400_°C": {"rev-vdW-DF2": "none", "r²SCAN+rVV10": "none", "optB88-vdW": "none", "RPBE": "none", "agreement": "No functional has one.", "rev-vdW-DF2, if every adsorbate crowds every other": "none", "rev-vdW-DF2, if a metal atom can join or leave the film with one halogen, as at a kink": "none"}}